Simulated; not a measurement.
{"formula": "Pb", "space_group": "Fm-3m", "property": "relaxed structure and ground state", "method": {"name": "OFR2", "program": "VASP 6.6.1", "in_general": "The crystal is relaxed with density functional theory in VASP, a plane-wave PAW code, using OFR2, a meta-GGA functional that takes the density's Laplacian in place of the orbitals' kinetic energy, with spin. DFT starts from a learned potential's guess (PET-MAD or PET-OMat) where that lies near the starting structure, and from the starting structure too where the guess goes far. A few collinear magnetic orders are tried wherever a moment survives, and the relaxation keeps the starting symmetry unless such an order lowers it. All this is at 0 K, for perfectly ordered crystals, without zero-point energy, spin–orbit coupling, a Hubbard U or long-range dispersion forces. VASP gives the energies, forces and stresses, and our own optimiser moves the atoms and the cell, with the stress corrected for the finite cutoff. In our tests 14 of 17 magnets with up to four atoms gave a result, for 4 to 38 core-hours each, and most larger ones hadn't after three hours on 16 CPUs. Its stress missed its energy's slope by enough to move the volumes of elemental H, Mn and Fe by 4 to 5%, and its forces on Zr were noisy by up to 0.08 eV/Å. Two elements that it doesn't take here converged in it to energies that seem too low by over 0.1 eV per atom, and a compound could do the same."}, "structure": {"cell": {"a": 4.932}, "sites": [["Pb", "4a", 0, 0, 0]], "relaxed_in": "OFR2", "starting_structure": "a measured one from the Crystallography Open Database", "before_relaxation": {"space_group": "Fm-3m", "cell": {"a": 4.95}, "sites": [["Pb", "4a", 0, 0, 0]]}}, "values": {"volume_Å3_per_atom": 29.99, "density_g_per_cm3": 11.47, "formation_energy_eV_per_atom": 0.0, "band_gap_eV": 0.0, "magnetic_order": "none"}, "measured": ["Measured at an unlisted temperature: a = 4.950 Å (Bouad et al., Journal of Solid State Chemistry 173, 189, 2003; COD 1531228). The relaxed volume is 1.1% smaller."], "notes_on_the_results": {"notes": ["Relaxed Pb: space group Fm-3m, 1 atom in the primitive cell, 29.99 Å³ per atom, 11.47 g/cm³", "Neighbours: Pb has 12 Pb at 3.49 Å [cuboctahedron].", "Formation energy: 0.000 eV per atom, from fcc Pb (space group Fm-3m).", "Magnetism: no moments survive from a start with parallel spins. The first, coarse run had moments, which died in the relaxation.", "Band gap (OFR2): none, so it is a metal. The density of states at the Fermi level, averaged over about 0.1 eV, is 0.49 per eV per atom."]}, "run_times": {"this_calculation": ["VASP, OFR2 single point (1 atom, 5×5×5 k-mesh, spin-polarised, light settings): 4.0 min on 4 vCPUs (AMD EPYC).", "The learned potential PET-OMat, finite-difference Hessian to precondition DFT's relaxation, 3 runs (1 atom): 9 to 11 s each on 4 vCPUs (AMD EPYC), summing to 30 s.", "VASP, OFR2 relaxation, 3 runs (1 atom): from 19 min (11×11×11 k-mesh, spin-polarised, 5 steps) to 35 min (15×15×15 k-mesh, 8 steps) on 4 vCPUs (AMD EPYC), summing to 78 min.", "VASP, OFR2 single point with band energies (1 atom, 11×11×11 k-mesh, bands at 132 k-points): 89 s on 4 vCPUs (AMD EPYC).", "Together these used 5.6 vCPU-hours."]}}